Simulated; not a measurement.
{"formula": "C22H12S2", "space_group": "P1", "property": "Bader charges", "method": {"name": "r²SCAN+rVV10, with Bader's analysis of the density", "program": "our DFT code", "known_error": "In our tests on over 100 crystals, our DFT code's and VASP's mean charges of an element differed by 0.01 e in the median, and by about 0.3 e at most, in perchlorates, where our DFT code's match a calculation with all the electrons."}, "notes": ["Sites are numbered by element in the order of the structure's list, and are given only where an element's atoms differ by 0.05 e or more.", "A Bader charge is not an oxidation state: in a salt it's usually smaller, and in an alloy it also counts how the atoms share the space.", "Our own script averages the atoms' charges, and gives any maximum of the density on a bond between two like atoms of a non-metal or metalloid to those atoms."], "caution": "The crystal's structure or ground state is in some doubt; see the notes after the results.", "values": {"mean_charges_e": {"C": -0.06, "H": 0.06, "S": 0.26}, "charges_of_unlike_sites_e": {"C1": -0.05, "C2": -0.04, "C3": -0.04, "C4": -0.02, "C5": -0.05, "C6": -0.21, "C7": -0.19, "C8": 0.02, "C9": -0.04, "C10": -0.02, "C11": -0.05, "C12": -0.02, "C13": -0.02, "C14": -0.02, "C15": -0.03, "C16": -0.04, "C17": -0.05, "C18": -0.02, "C19": -0.05, "C20": 0.0, "C21": 0.03, "C22": -0.18, "C23": -0.21, "C24": -0.04, "C25": -0.05, "C26": -0.05, "C27": -0.04, "C28": -0.02, "C29": -0.21, "C30": -0.19, "C31": 0.01, "C32": -0.01, "C33": -0.05, "C34": -0.02, "C35": -0.02, "C36": -0.04, "C37": -0.02, "C38": -0.02, "C39": 0.0, "C40": -0.05, "C41": 0.02, "C42": -0.21, "C43": -0.19, "C44": -0.02}, "mean_basin_volumes_Å3": {"C": 10.8, "H": 6.5, "S": 23.7}}, "structure": {"cell": {"a": 6.137, "b": 7.416, "c": 16.067, "alpha": 91, "beta": 92.36, "gamma": 90.12}, "sites": [["C", "1a", 0, 0, 0], ["C", "1a", -0.0013, 0.3882, 0.3523], ["C", "1a", 0.061, 0.4922, 0.9915], ["C", "1a", 0.0816, 0.4528, 0.9067], ["C", "1a", 0.1235, 0.9746, 0.2273], ["C", "1a", 0.1361, 0.3658, 0.493], ["C", "1a", 0.1434, 0.3914, 0.6469], ["C", "1a", 0.1476, 0.3909, 0.7357], ["C", "1a", 0.1476, 0.0103, 0.145], ["C", "1a", 0.1648, 0.3373, 0.4082], ["C", "1a", 0.2103, 0.4965, 0.1363], ["C", "1a", 0.2268, 0.4528, 0.0502], ["C", "1a", 0.2798, 0.3693, 0.8792], ["C", "1a", 0.3074, 0.3389, 0.793], ["C", "1a", 0.3104, 0.8253, 0.5276], ["C", "1a", 0.3432, 0.8394, 0.4433], ["C", "1a", 0.3763, 0.4562, 0.1923], ["C", "1a", 0.4229, 0.3668, 0.0231], ["C", "1a", 0.4437, 0.3267, 0.9387], ["C", "1a", 0.4652, 0.8295, 0.9093], ["C", "1a", 0.4726, 0.8874, 0.5851], ["C", "1a", 0.4774, 0.8958, 0.6736], ["C", "1a", 0.4896, 0.8668, 0.8272], ["C", "1a", 0.5351, 0.9165, 0.4151], ["C", "1a", 0.5675, 0.3685, 0.1659], ["C", "1a", 0.5904, 0.3256, 0.0836], ["C", "1a", 0.6194, 0.8334, 0.0526], ["C", "1a", 0.6367, 0.872, 0.9683], ["C", "1a", 0.6699, 0.9576, 0.5556], ["C", "1a", 0.6701, 0.9617, 0.7096], ["C", "1a", 0.6863, 0.9481, 0.7984], ["C", "1a", 0.7002, 0.9757, 0.4707], ["C", "1a", 0.7682, 0.841, 0.1973], ["C", "1a", 0.778, 0.4973, 0.4643], ["C", "1a", 0.7859, 0.8769, 0.1112], ["C", "1a", 0.808, 0.4692, 0.3803], ["C", "1a", 0.8333, 0.9566, 0.9408], ["C", "1a", 0.8527, 0.9936, 0.8552], ["C", "1a", 0.9148, 0.4978, 0.8472], ["C", "1a", 0.9322, 0.8882, 0.2537], ["C", "1a", 0.9417, 0.4442, 0.5221], ["C", "1a", 0.9473, 0.4667, 0.7645], ["C", "1a", 0.9522, 0.4559, 0.6105], ["C", "1a", 0.9812, 0.9628, 0.0842], ["H", "1a", 0.018, 0.3651, 0.2863], ["H", "1a", 0.064, 0.5637, 0.1564], ["H", "1a", 0.1469, 0.0653, 0.9799], ["H", "1a", 0.1609, 0.7678, 0.5495], ["H", "1a", 0.2503, 0.0137, 0.2731], ["H", "1a", 0.2194, 0.7893, 0.3986], ["H", "1a", 0.2936, 0.0764, 0.1249], ["H", "1a", 0.3131, 0.2757, 0.3868], ["H", "1a", 0.3182, 0.7661, 0.9303], ["H", "1a", 0.361, 0.4911, 0.2577], ["H", "1a", 0.4586, 0.2804, 0.7726], ["H", "1a", 0.4722, 0.769, 0.073], ["H", "1a", 0.5567, 0.9291, 0.3489], ["H", "1a", 0.5921, 0.263, 0.9184], ["H", "1a", 0.621, 0.7752, 0.2168], ["H", "1a", 0.6307, 0.5603, 0.4857], ["H", "1a", 0.6956, 0.3338, 0.2113], ["H", "1a", 0.6829, 0.5117, 0.3353], ["H", "1a", 0.7364, 0.2592, 0.0631], ["H", "1a", 0.766, 0.5598, 0.8679], ["H", "1a", 0.8486, 0.0352, 0.4488], ["H", "1a", 0.9166, 0.8596, 0.3192], ["H", "1a", 0.9133, 0.5572, 0.0117], ["H", "1a", 1.0007, 0.0568, 0.8348], ["S", "1a", 0.2979, 0.82, 0.7459], ["S", "1a", 0.3224, 0.3152, 0.5738], ["S", "1a", 0.7643, 0.5217, 0.6827], ["S", "1a", 0.8539, 0.0209, 0.6361]], "relaxed_in": "r²SCAN+rVV10", "starting_structure": "a measured one from the Crystallography Open Database"}, "ground_state": {"method": "r²SCAN+rVV10", "program": "our DFT code", "energy_above_hull_meV_per_atom": 159, "magnetic_order": "none"}, "notes_on_the_results": {"notes": ["The remaining notes are on the crystal's structure and ground state.", "In our tests on crystals of molecules, so narrow a gap in r²SCAN+rVV10 was typically 25 to 40% narrower than HSE06's, which may itself be too narrow."]}, "run_times": {"this_property": ["Our DFT code, r²SCAN+rVV10 single point with Bader charges (72 atoms, 60 k-points): 51 s on 16 vCPUs (AMD EPYC)."]}}